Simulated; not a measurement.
{"formula": "YbCu5", "space_group": "P6/mmm", "property": "plasma frequency and Fermi velocity", "method": {"name": "r²SCAN", "program": "The DFT code and BoltzTraP2 26.3.1", "known_error": "In our tests on 28 metals, its plasma frequencies missed the measured ones by 13% in the median and were mostly too high, most of all in the magnets Fe and FeSn, at 1.7 and 2.6 times the measured."}, "notes": ["BoltzTraP2 interpolated the bands from 3192 irreducible k-points. The sums over the Fermi surface are at 300 K, without spin–orbit coupling. The plasma frequency is Drude's, unscreened. All electrons are taken to have one mean free path λ, which isn't calculated. Correlations that make electrons heavier are left out.", "The remaining notes are on the crystal's structure and ground state.", "r²SCAN binds trivalent Yb too weakly, by about 0.6 eV for each Yb atom beyond its usual error, and divalent YbCl₂ by 0.4, in our tests against measurement. It also puts Yb's filled 4f levels too high, which narrows the gap of a compound of divalent Yb or closes it."], "caution": "The crystal's structure or ground state is in some doubt; see the notes after the results.", "values": {"plasma_frequency_eV": 5.59, "rms_fermi_velocity_1e5_m_per_s": 5.35, "resistivity_times_mean_free_path_1e-16_ohm_m2": 9.18, "lowest_plasma_frequency_eV": 4.74, "highest_plasma_frequency_eV": 6.98, "resistivity_times_mean_free_path_along_best_axis_1e-16_ohm_m2": 6.29, "resistivity_times_mean_free_path_along_worst_axis_1e-16_ohm_m2": 11.9}, "structure": {"cell": {"a": 4.999, "c": 4.011}, "sites": [["Yb", "1a", 0, 0, 0], ["Cu", "2c", "1/3", "2/3", 0], ["Cu", "3g", 0.5, 0, 0.5]], "relaxed_in": "r²SCAN", "starting_structure": "a calculated one from the Alexandria database"}, "ground_state": {"method": "r²SCAN", "program": "dft", "energy_above_hull_meV_per_atom": 0, "magnetic_order": "none"}, "notes_on_the_results": {"notes": ["The plasma frequency is 4.74 eV in the ab plane and 6.98 along c, with a root mean square of 5.59. On their own k-mesh, these sums have 0.60 states per eV and atom at the Fermi level.", "The resistivity times λ is 11.9 × 10⁻¹⁶ Ω m² in the ab plane and 6.29 along c, with a harmonic mean of 9.18.", "The remaining notes are on the crystal's structure and ground state.", "Learned potentials relaxed some other structures of this formula and put them higher, and DFT didn't calculate them, so one may still be lower.", "Spin–orbit coupling takes the ground state's density of states at the Fermi level from 0.64 to 1.14 per eV per atom. So large a change may come from a sharp peak, and is then unreliable."]}, "run_times": {"this_property": ["r²SCAN single point with band energies, 6 runs (6 atoms, 640 k-points): from 16 s (bands at 98 k-points) to 33 s (bands at 320 k-points) on 4 vCPUs (Intel Xeon), summing to 2.3 min.", "r²SCAN single point with band energies, 6 runs (6 atoms, 640 k-points): from 10 s (bands at 595 k-points) to 17 s (bands at 1,064 k-points) on 16 vCPUs (Intel Xeon), summing to 73 s.", "BoltzTraP2, band interpolation and Boltzmann transport, 4 runs (6 atoms, 11 bands): from 30 s (189 irreducible k-points) to 35 s (1,190 irreducible k-points) on 4 vCPUs (AMD EPYC), summing to 2.2 min.", "BoltzTraP2, band interpolation and Boltzmann transport (6 atoms, 11 bands, 3,192 irreducible k-points): 1.7 min on 32 vCPUs (AMD EPYC).", "Together these used 92 vCPU-minutes."]}}